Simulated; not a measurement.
{"formula": "CsCaAsO4", "space_group": "P2_1/m", "property": "refractive index and optical absorption", "method": {"name": "r²SCAN by independent particles, moved to HSE06's gap, without excitons, local fields, phonons or spin–orbit coupling", "program": "dft", "known_error": "In our tests on 54 crystals with direct gaps over 1.2 eV, it missed the refractive index measured below the gap by 3% on average, while Abbe numbers were about a quarter too high, and absorption near the edge was often only half the measured."}, "notes": ["The remaining notes are on the crystal's structure and ground state.", "The gap in r²SCAN is typically 20 to 30% too narrow, by our tests."], "values": {"refractive_index_at_long_wavelengths": 1.66, "electronic_permittivity": 2.74, "refractive_index_at_589_nm": 1.67, "refractive_index_at_589_nm_by_polarisation": {"along b": 1.66, "at 34° from c": 1.67, "at 17° from a": 1.69}, "birefringence_at_long_wavelengths": 0.035, "birefringence_at_589_nm": 0.036, "abbe_number": 54, "onset_of_direct_absorption_at_1_per_μm_eV": 6.16, "onset_above_band_gap_eV": 0.38, "onset_of_direct_absorption_at_10_per_μm_eV": 6.91, "direct_absorption_at_589_nm_per_μm": 0, "efficiency_of_an_ideal_solar_cell_0.5_μm_thick_by_direct_absorption_percent": 0.0}, "structure": {"cell": {"a": 5.805, "b": 5.942, "c": 7.921, "beta": 107.54}, "sites": [["Cs", "2e", 0.2055, 0.25, 0.4351], ["Ca", "2e", 0.2891, 0.25, 0.9604], ["As", "2e", 0.7455, 0.25, 0.8491], ["O", "2e", 0.9148, 0.25, 0.709], ["O", "2e", 0.9405, 0.25, 0.056], ["O", "4f", 0.4467, 0.5271, 0.176]], "relaxed_in": "r²SCAN", "starting_structure": "a calculated one from the Alexandria database"}, "ground_state": {"method": "r²SCAN", "program": "dft", "energy_above_hull_meV_per_atom": 1, "magnetic_order": "none"}, "notes_on_the_results": {"notes": ["Every transition is moved up by 1.04 eV, which makes the least direct gap 5.77 eV, as in HSE06. That is also its band gap.", "The transition across r²SCAN's least direct gap, at Γ, is weak: its Kane energy 2|p|²/m is 0.63 eV, as a mean over polarisations. The first transition at that point whose mean Kane energy is 1 eV or more lies 0.74 eV higher.", "Direct absorption that is under 1 per μm, but can still matter in a thick piece, begins at the least direct gap of 5.77 eV.", "Some polarisation reaches 1 per μm at 5.81 eV, and at 6.55 eV all of them do, a spread of 0.73 eV. The first polarisation lies along b and the last nearly perpendicular to the bc plane, 90° apart.", "Up to 13 eV, the mean ε₂, smoothed by 0.1 eV, has peaks of 3.3 at 8.7 eV, 2.8 at 11.3 eV and 2.6 at 12.5 eV.", "The onsets share the error of HSE06's gap. In our tests on crystals other than halides to which it gave 4 to 6 eV, HSE06 missed 14 measured band gaps by 0.4 eV on average, nearly always too narrow, and 28 edges of absorption by as much, either way."]}, "run_times": {"this_property": ["HSE06 single point with band energies (14 atoms, 24 k-points, bands at 4 k-points): 13 s on 16 vCPUs (AMD EPYC).", "r²SCAN single point with independent-particle optics (14 atoms, 72 k-points, 36-point k-mesh for the optics, 120 bands, k·p interpolation between the k-points): 79 s on 4 vCPUs (Intel Xeon).", "r²SCAN single point with independent-particle optics (14 atoms, 72 k-points, 1 k-point for the optics, 41 empty bands): 35 s on 4 vCPUs (Intel Xeon).", "Together these used 11 vCPU-minutes."]}}